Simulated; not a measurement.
{"series": "Sc(Me-amd)(Cp)* (Me-amd is N,N'-dimethylacetamidinate, C4H9N2) (Cp is cyclopentadienyl, C5H5), on the clean faces of conductors", "what_changes": "the face", "about": "These values are gathered from the members' own records, and the series may have further members that aren't given here. A pair of members is compared in the methods that have both. The methods disagree on it if two put it in opposite orders, each by more than any stated margin, and it's otherwise too close to tell if one is within that margin. Signs are counted likewise. A percentage is null where the mean size is within the margin. Agreement between methods doesn't show that they're right.", "quantities": [{"quantity": "the energy of Sc(solid) + 9 CH4(g) + 2 NH3(g) → Sc(Me-amd)(Cp)* + 14 H2(g), in eV", "methods_and_checks": ["Plane-wave PAW DFT. rev-vdW-DF2 made the structures and vibrations, from starts that learned potentials proposed, and r²SCAN+rVV10, optB88-vdW and RPBE are single points on those structures. optB88-vdW is close kin to rev-vdW-DF2, so their agreement shows little, and RPBE has no dispersion, so it binds large fragments too weakly. A star marks what is adsorbed. Each fragment is alone in its cell on a clean face, where a film that grows is crowded and rough. Energies are electronic, with no zero-point energy unless they say so. Against 9 binding energies of H, O and small molecules on Ru, Rh and Ir, derived from measurements, the mean absolute error was 0.33 eV (29% of the mean size) in rev-vdW-DF2, 0.49 (43%) in r²SCAN+rVV10, 0.33 (29%) in optB88-vdW and 0.29 (25%) in RPBE. In rev-vdW-DF2, all of them were too strong. RPBE's error is mostly that of NH₃ and two alkanes, which it binds too weakly or not at all. In rev-vdW-DF2, 7 differences between them of over 0.2 eV (0.61 on average) were 25% off, and 100% had the right sign. So rev-vdW-DF2 missed our pass mark (0.2 eV and 25%, with differences under 50% off and 85% right in sign). Trends between faces are barely tested. No measured case had a halogen, a precursor or a large ligand, or was on Mo or a compound. In all 26 whole reactions that were checked against tabulated enthalpies (of metal halides, carbonyls and RuO₄), all four methods put the way from the gaseous precursor to the film too far uphill, by a mean 1.6 to 1.9 eV a molecule (47% to 57% of the mean size). Their spread doesn't show this error, and how it's shared among the steps is unknown."], "members": [{"member": "Al₃Sc(111)", "rev-vdW-DF2": 5.7, "r²SCAN+rVV10": 6.77, "optB88-vdW": 5.42, "RPBE": 8.86}, {"member": "ScSi(010)", "rev-vdW-DF2": 5.13, "r²SCAN+rVV10": 6.27, "optB88-vdW": 4.82, "RPBE": 8.68}], "agreement": {"margin": 0.05, "all methods but RPBE": {"on_each_member's_sign": {"agree": 2, "disagree": 0}, "on_each_pair's_order": {"agree": 1, "disagree": 0}}, "all methods": {"on_each_member's_sign": {"agree": 2, "disagree": 0}, "on_each_pair's_order": {"agree": 1, "disagree": 0}}, "r²SCAN+rVV10 against rev-vdW-DF2": {"on_each_member's_sign": {"agree": 2, "disagree": 0}, "on_each_pair's_order": {"agree": 1, "disagree": 0}, "mean_difference": 1.1, "mean_absolute_difference_as_percent_of_the_mean_size": 20.4, "mean_absolute_difference_in_changes_between_members_as_percent_of_their_mean_size": 12.3}, "optB88-vdW against rev-vdW-DF2": {"on_each_member's_sign": {"agree": 2, "disagree": 0}, "on_each_pair's_order": {"agree": 1, "disagree": 0}, "mean_difference": -0.295, "mean_absolute_difference_as_percent_of_the_mean_size": 5.4, "mean_absolute_difference_in_changes_between_members_as_percent_of_their_mean_size": 5.3}, "RPBE against rev-vdW-DF2": {"on_each_member's_sign": {"agree": 2, "disagree": 0}, "on_each_pair's_order": {"agree": 1, "disagree": 0}, "mean_difference": 3.35, "mean_absolute_difference_as_percent_of_the_mean_size": 62.0, "mean_absolute_difference_in_changes_between_members_as_percent_of_their_mean_size": 68.4}}}]}